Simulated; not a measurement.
{"formula": "Ce3PdPt2TlPb2", "space_group": "Amm2", "property": "electric field gradients and quadrupole couplings", "method": {"name": "r²SCAN", "program": "our DFT code", "known_error": "In our tests on 74 crystals, none a known magnet or with a U, 83 quadrupole couplings lay typically 10% from the measured ones, but small ones can be far off, and in four salts with nearly degenerate d orbitals Fe's Mössbauer splittings were mostly 1.6 to 3 times too large."}, "notes": ["The gradients are for atoms at rest. Vzz is the tensor's principal value of largest size. A coupling is the size of eQVzz/h, for the isotope's tabulated quadrupole moment Q (Stone, IAEA, INDC(NDS)-0833, 2021). A site's number counts its element's sites in the structure's order. The gradients are calculated with harder PAW data than usual, which can change the gradients at elements other than Pt by about a tenth.", "Spin–orbit coupling is left out, which can move the gradients at and beside Ce, Pt, Tl and Pb. In our tests it moved some heavy elements' by next to nothing, and Bi's in Bi₂Se₃ by over half.", "The gradient at Pd and Pt is what is left of large parts that cancel. In our repeats of gradients over 0.3 × 10²¹ V/m² that passed our other checks, our DFT code's and VASP's sizes differed by over a quarter at 3 of 36 sites of Pd and 12 of 55 of Pt.", "The gradients are those of the magnetic state, whose order, uneven filling of the orbitals or slight distortion can give a site a gradient or an asymmetry that the structure's symmetry forbids. Where it makes a site's atoms differ, the largest is given. An NQR line leaves out the hyperfine field of that order, which would split it.", "The remaining notes are on the crystal's structure and ground state.", "r²SCAN leaves the 4f electron of trivalent Ce at the Fermi level, which can make an insulator a metal. A partly filled 4f shell has several states in r²SCAN, and a calculation can end in one that is up to 0.1 eV per atom above the lowest.", "r²SCAN can give a metal moments that are too large, or that the real one lacks, and can choose the wrong order."], "caution": "Some of these results are doubtful; see the notes after them.", "values": {"sites": {"Ce1": {"Vzz_1e21_V_per_m2": null}, "Ce2": {"Vzz_1e21_V_per_m2": null}, "Pd": {"Vzz_1e21_V_per_m2": 2.95, "asymmetry": 0.97, "isotope": "105Pd", "quadrupole_coupling_size_MHz": 47.1, "highest_NQR_line_MHz": 12.5}, "Tl": {"Vzz_1e21_V_per_m2": 9.74, "asymmetry": 0.17}, "Pb": {"Vzz_1e21_V_per_m2": 16.8, "asymmetry": 0.1}}}, "structure": {"cell": {"a": 4.052, "b": 13.648, "c": 7.862}, "sites": [["Ce", "2a", 0, 0, 0], ["Ce", "4d", 0, 0.2056, 0.3712], ["Pd", "2a", 0, 0, 0.5806], ["Pt", "4e", 0.5, 0.1663, 0.0806], ["Tl", "2b", 0.5, 0, 0.3244], ["Pb", "4e", 0.5, 0.1268, 0.7062]], "relaxed_in": "r²SCAN", "starting_structure": "a calculated one from the Open Quantum Materials Database"}, "ground_state": {"method": "r²SCAN", "program": "our DFT code", "energy_above_hull_meV_per_atom": 0, "magnetic_order": "ferrimagnetic"}, "notes_on_the_results": {"notes": ["In 10²¹ V/m², Vzz comes out as −3.64 (asymmetry 0.46) at Ce1 and +3.85 (asymmetry 0.22) at Ce2. That isn't given as a value, since the f shell may be partly filled, and this calculation can't be relied on for which of its orbitals are filled.", "At Pd, Tl and Pb, a coarser mesh of k-points may change the gradient by up to a quarter, or by 0.04 × 10²¹ V/m² where it is small.", "Where the asymmetry is near 1, Vzz's sign and axis say little.", "The remaining notes are on the crystal's structure and ground state.", "A further run with spin–orbit coupling ended with markedly other moments than the ground state's, which may or may not be the coupling's doing."]}, "run_times": {"this_property": ["Our DFT code, r²SCAN single point with electric field gradients (9 atoms, 1,836 k-points, spin-polarised, 800 eV cutoff): 34 min on 32 vCPUs (Intel Xeon).", "Our DFT code, r²SCAN single point with electric field gradients (9 atoms, 864 k-points, spin-polarised, 800 eV cutoff): 9.9 min on 16 vCPUs (Intel Xeon).", "Our DFT code, r²SCAN single point (9 atoms, 480 k-points, spin-polarised): 32 min on 16 vCPUs (Intel Xeon).", "Together these used 29 vCPU-hours."]}}